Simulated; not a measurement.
{"formula": "LaAlGe", "space_group": "P6_3/mmc", "property": "plasma frequency and Fermi velocity", "method": {"name": "r²SCAN", "program": "The DFT code and BoltzTraP2 26.3.1", "known_error": "In our tests on 28 metals, its plasma frequencies missed the measured ones by 13% in the median and were mostly too high, most of all in the magnets Fe and FeSn, at 1.7 and 2.6 times the measured."}, "notes": ["BoltzTraP2 interpolated the bands from 7425 irreducible k-points. The sums over the Fermi surface are at 300 K, without spin–orbit coupling. The plasma frequency is Drude's, unscreened. All electrons are taken to have one mean free path λ, which isn't calculated. Correlations that make electrons heavier are left out."], "values": {"plasma_frequency_eV": 2.49, "rms_fermi_velocity_1e5_m_per_s": 4.78, "resistivity_times_mean_free_path_1e-16_ohm_m2": 40.4, "lowest_plasma_frequency_eV": 2.16, "highest_plasma_frequency_eV": 2.64, "resistivity_times_mean_free_path_along_best_axis_1e-16_ohm_m2": 36.1, "resistivity_times_mean_free_path_along_worst_axis_1e-16_ohm_m2": 52.7}, "structure": {"cell": {"a": 4.285, "c": 17.881}, "sites": [["La", "2a", 0, 0, 0], ["La", "2b", 0, 0, 0.25], ["Al", "4f", "1/3", "2/3", 0.1291], ["Ge", "4f", "1/3", "2/3", 0.6212]], "relaxed_in": "r²SCAN", "starting_structure": "a calculated one from the Alexandria database"}, "ground_state": {"method": "r²SCAN", "program": "dft", "energy_above_hull_meV_per_atom": 21, "magnetic_order": "none"}, "notes_on_the_results": {"notes": ["The plasma frequency is 2.64 eV in the ab plane and 2.16 along c, with a root mean square of 2.49. On their own k-mesh, these sums have 0.25 states per eV and atom at the Fermi level.", "The resistivity times λ is 36.1 × 10⁻¹⁶ Ω m² in the ab plane and 52.7 along c, with a harmonic mean of 40.4.", "The remaining notes are on the crystal's structure and ground state.", "The crystal lies 21 meV per atom above another structure of this formula, a measured one (COD 4343609) in space group I4_1md."]}, "run_times": {"this_property": ["r²SCAN single point with band energies (12 atoms, 243 k-points, bands at 32 k-points): 27 s on 4 vCPUs (Intel Xeon).", "r²SCAN single point with band energies, 16 runs (12 atoms, 243 k-points): from 7 s (bands at 81 k-points) to 2.0 min (bands at 1,856 k-points) on 16 vCPUs, summing to 10 min.", "BoltzTraP2, band interpolation and Boltzmann transport, 6 runs (12 atoms): from 4 s (8 bands, 32 irreducible k-points) to 80 s (10 bands, 2,728 irreducible k-points) on 4 vCPUs (AMD EPYC), summing to 1.9 min.", "BoltzTraP2, band interpolation and Boltzmann transport (12 atoms, 10 bands, 7,425 irreducible k-points): 5.2 min on 32 vCPUs (Intel Xeon).", "Together these used 5.6 vCPU-hours."]}}